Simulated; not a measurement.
{"formula": "KTl4I5", "space_group": "Immm", "property": "refractive index and optical absorption", "method": {"name": "r²SCAN+rVV10 by independent particles, moved to HSE06's gap, without excitons, local fields, phonons or spin–orbit coupling", "program": "dft", "known_error": "In our tests on 54 crystals with direct gaps over 1.2 eV, it missed the refractive index measured below the gap by 3% on average, while Abbe numbers were about a quarter too high, and absorption near the edge was often only half the measured."}, "notes": ["If p, d or f levels of Tl and I form a band edge, spin–orbit coupling mixes them, which can brighten a weak or forbidden transition, though not one that parity forbids, and can shrink the spread between polarisations.", "The onsets share the error of HSE06's gap. In our tests on ten halides of Tl or Pb, HSE06 without spin–orbit coupling missed the measured gap by 0.3 eV on average, either way.", "In our tests on five halides of Tl or Pb, HSE06's gap with the coupling was 0.4 to 1.0 eV narrower than the measured one.", "Coordinates of k are in the reciprocal axes of the conventional cell.", "The remaining notes are on the crystal's structure and ground state.", "Without spin–orbit coupling, the gap in r²SCAN+rVV10 of a halide of Tl or Pb is typically about 10% too narrow.", "With spin–orbit coupling a gap in r²SCAN+rVV10 is usually too narrow, so it needn't be nearer the real one than the gap without."], "caution": "Some of these results are doubtful; see the notes after them.", "values": {"refractive_index_at_long_wavelengths": 2.25, "electronic_permittivity": 5.08, "refractive_index_at_589_nm": 2.41, "refractive_index_at_589_nm_by_polarisation": {"along a": 2.4, "along b": 2.44, "along c": 2.4}, "birefringence_at_long_wavelengths": 0.026, "birefringence_at_589_nm": 0.043, "abbe_number": 10, "onset_of_direct_absorption_at_1_per_μm_eV": 3.01, "onset_above_band_gap_eV": 0.08, "onset_of_direct_absorption_at_10_per_μm_eV": 3.65, "direct_absorption_at_589_nm_per_μm": 0, "efficiency_of_an_ideal_solar_cell_0.5_μm_thick_by_direct_absorption_percent": 4.4}, "structure": {"cell": {"a": 4.919, "b": 6.96, "c": 24.675}, "sites": [["K", "2a", 0, 0, 0], ["Tl", "4i", 0, 0, 0.2003], ["Tl", "4i", 0, 0, 0.3997], ["I", "2d", 0.5, 0, 0.5], ["I", "4j", 0.5, 0, 0.0997], ["I", "4j", 0.5, 0, 0.2999]], "relaxed_in": "r²SCAN+rVV10", "starting_structure": "a calculated one from the Alexandria database"}, "ground_state": {"method": "r²SCAN+rVV10", "program": "dft", "energy_above_hull_meV_per_atom": 17, "magnetic_order": "none"}, "notes_on_the_results": {"notes": ["Every transition is moved up by 0.34 eV, which makes the least direct gap 2.95 eV, as in HSE06. The band gap in HSE06 is 2.92 eV, and without phonons nothing is absorbed between the two.", "The transition across r²SCAN+rVV10's least direct gap, at a point near k = (0, 0.46, 0), is weak: its Kane energy 2|p|²/m is 0.59 eV, as a mean over polarisations (0.00 along a, 0.00 along b and 1.8 along c). The first transition at that point whose mean Kane energy is 1 eV or more lies 0.19 eV higher.", "Some polarisation reaches 1 per μm at 2.96 eV, and at 3.05 eV all of them do, a spread of 0.10 eV. By axis, it is first reached at 3.05 eV along a, 3.01 eV along b and 2.96 eV along c.", "Up to 10 eV, the mean ε₂, smoothed by 0.1 eV, has a peak of 13 at 4.7 eV.", "Sunlight (AM1.5G) offers 2.3 mA/cm² above the band gap of 2.92 eV, of which a film 500 nm thick on a mirror, with no reflection at its front, absorbs 1.8. With only the radiative loss of a perfect absorber with that gap, a film's efficiency would be 4.4%.", "Spin–orbit coupling, which is left out, narrows the least direct gap by 0.43 eV, and may move the onsets by as much. The Abbe number would be lower, with the edge so near to blue light. A solar cell's efficiency could be far from this one."]}, "run_times": {"this_property": ["HSE06 single point with band energies (10 atoms, 25 k-points, bands at 5 k-points): 41 s on 16 vCPUs (Intel Xeon).", "r²SCAN+rVV10 single point with independent-particle optics (10 atoms, 40 k-points, 20-point k-mesh for the optics, 143 bands, k·p interpolation between the k-points): 2.4 min on 4 vCPUs (Intel Xeon).", "r²SCAN+rVV10 single point with independent-particle optics (10 atoms, 40 k-points, 1 k-point for the optics, 28 empty bands): 64 s on 4 vCPUs (Intel Xeon).", "Together these used 25 vCPU-minutes."]}}